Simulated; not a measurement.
{"material": "amorphous SiO₂/largely crystalline HfO₂ with an oxide layer of 50% Ba and 50% Ga", "family": "dipole layers between amorphous silica and largely crystalline hafnia", "design": {"dopant": "Ga", "codopant": "Ba", "share": 50}, "added_cations_1e14_per_cm2": {"Ba": 3.63, "Ga": 3.63}, "method": "Learned potentials made this structure. NEP89 quenched the two films, and PET-MAD relaxed them, and then, with every mass set to 25 u, melted the middle of the stack at 5000 K, held it at 3200 K for 4.5 ps, cooled it to 1400 K in 9 ps and then to 100 K, and relaxed it. r²SCAN at 500 eV (PAW, Γ point, dipole correction) then relaxed it for up to 12 steps, towards 0.12 eV/Å. Atoms tagged 0 stayed where the potentials put them, and those tagged 2 moved as one body. The undoped stacks' and crystalline oxides' values were calculated beforehand in the DFT code, with the same PAW files. A threshold shift is the vacuum step of a blank, which is the same stack with a layer of HfO₂, less this stack's.", "check_against_measurements": "This method missed its check: for six elements, differences between mean shifts were 0.32 V off, where 0.25 was allowed and predicting no change gives 0.44. That supports a large change's direction, and not its size. The other quantities are unchecked. No measured shift was compared for Ba. No measured shift was compared for Ga.", "limits": "There is no silicon channel, gate metal or fixed charge, and the layer was put at the interface by hand. The potentials have no explicit long-range electrostatics. PET-MAD's energies favour large dipoles more than r²SCAN's do, so it probably exaggerates differences between layers. The slab's free faces can set its gap. The melt's height is fixed by an assumed volume for each oxide, which the added thickness mostly repeats.", "note": "This is one small glass. Its step scatters from glass to glass by 0.6 to 1.2 V, depending on the layer, so only the mean of many is a prediction. A state's shares are as the DFT code divides it among the atoms, and another division would give other shares.", "zero_of_the_shifts": "The blank only adds HfO₂ to HfO₂, which should shift nothing, yet its vacuum step lies 0.26 ± 0.05 V from that of the stack with no layer, for an unknown cause. So the zero of these shifts is unsure by about that much, and those from the blank were mostly more negative than the measured ones.", "threshold_shift_of_all_cells_V": {"mean": -0.695, "standard_error": 0.082, "cells": 128, "mean_from_the_stack_with_no_layer": -0.43}, "r2SCAN": {"vacuum_step_hafnia_less_silica_eV": -0.79, "slab_gap_eV": 4.023, "highest_filled_state_shares": {"Si": 0.0, "O": 0.95, "Hf": 0.04, "Ga": 0.01, "Ba": 0.0}, "lowest_empty_state_shares": {"Si": 0.07, "O": 0.61, "Hf": 0.19, "Ga": 0.06, "Ba": 0.07}, "threshold_shift_V": -0.719, "largest_force_left_eV_per_angstrom": 0.074, "dopants": {"Ba": {"effective_coordination_number": 5.59, "oxygen_bond_angstrom": 2.702, "share_of_its_oxygens_on_Si": 0.57, "share_of_its_oxygens_on_Hf": 0.57}, "Ga": {"effective_coordination_number": 4.04, "oxygen_bond_angstrom": 1.859, "share_of_its_oxygens_on_Si": 0.29, "share_of_its_oxygens_on_Hf": 0.76}}, "Si_O_Si_bridges": 43, "oxygens_on_one_Si": 10, "O_O_bonds": 0}, "structure_from_the_learned_potentials": {"cell_angstrom": [10.5, 10.5, 29.0], "elements": "Si O O O O O O Si O Si O O Si O Si Si O O O O O O O Si O Si Si Si O Si O O Si O Si O O O Si Si O O O O O O Si Si O O O O O O Si Si O O O O O Si Si O O O O Si O Si O Si O Hf Hf O Hf Hf Hf O O Hf Hf O O Hf Hf O Hf O O O O O O O Hf O Hf Hf O O O Hf O O O O O O Hf O O Hf O O O Hf O O O Hf O O O Hf O Hf O O O O O O O Hf Hf O Hf Hf O O O O O O Ga O Ba O O O Ba Ga O O Ba Ga Ga Ba O O", "tags": "000101010101000101100110101010011100000101101001111000110010110010111110122221212221221211212122211112212211221111111222222112211121212112212111111111111111111111", "positions_angstrom": [[4.192, 7.309, 6.177], [10.113, 2.678, 6.853], [5.676, 0.878, 5.055], [4.1, 7.865, 12.71], [7.445, 2.252, 6.56], [6.37, 3.848, 15.029], [2.158, 2.069, 6.331], [10.426, 8.243, 14.142], [2.629, 6.923, 5.949], [0.565, 2.828, 12.617], [1.363, 6.406, 8.277], [4.14, 6.176, 9.588], [7.486, 5.762, 8.511], [6.693, 7.176, 8.398], [5.198, 10.013, 5.874], [8.33, 0.326, 9.659], [8.448, 8.192, 6.31], [7.757, 5.41, 10.058], [7.916, 5.169, 12.763], [10.499, 6.681, 5.91], [5.989, 3.708, 5.187], [3.537, 3.039, 10.754], [2.106, 7.688, 10.496], [3.377, 1.341, 7.127], [9.863, 9.362, 13.054], [1.363, 6.176, 6.649], [9.346, 0.253, 12.461], [5.959, 2.256, 5.937], [0.586, 6.675, 16.972], [1.162, 3.162, 7.013], [6.44, 9.789, 6.895], [5.95, 4.173, 11.228], [2.425, 6.443, 9.58], [9.454, 0.135, 10.835], [8.837, 1.728, 7.157], [5.156, 6.067, 5.817], [8.263, 9.516, 8.713], [6.666, 4.734, 7.557], [5.213, 7.354, 9.015], [9.245, 5.285, 13.68], [4.788, 8.552, 5.271], [5.393, 1.745, 12.168], [6.316, 6.858, 11.731], [4.737, 2.256, 7.037], [6.919, 0.577, 10.408], [1.644, 3.34, 8.568], [6.424, 5.077, 5.963], [6.46, 0.549, 11.949], [7.805, 0.657, 12.897], [1.937, 2.888, 13.403], [10.249, 4.199, 12.966], [8.926, 6.031, 7.828], [8.643, 1.626, 8.765], [3.774, 10.405, 6.543], [4.778, 3.222, 11.796], [6.977, 5.393, 11.48], [4.245, 7.67, 7.774], [7.83, 5.786, 5.462], [5.132, 8.507, 10.168], [1.404, 4.589, 6.326], [4.072, 4.914, 15.704], [4.783, 3.798, 14.767], [8.938, 6.659, 6.317], [8.978, 0.225, 6.545], [10.228, 1.492, 12.984], [2.813, 1.052, 8.624], [1.982, 5.072, 10.425], [2.07, 3.474, 10.101], [0.928, 2.733, 11.016], [5.365, 8.161, 11.751], [5.898, 9.584, 12.327], [8.029, 9.513, 7.103], [1.108, 6.947, 20.136], [9.49, 1.503, 23.519], [4.243, 9.337, 22.418], [0.744, 7.898, 23.942], [5.991, 1.502, 23.519], [3.594, 8.972, 14.328], [9.49, 6.753, 23.518], [3.886, 9.509, 20.112], [2.492, 8.22, 22.125], [7.74, 9.34, 22.421], [2.492, 6.75, 23.515], [4.235, 4.559, 20.13], [0.738, 5.457, 23.884], [0.742, 4.086, 22.416], [9.631, 6.24, 19.904], [7.736, 5.459, 23.891], [0.623, 1.153, 17.6], [6.855, 4.308, 17.846], [7.742, 2.652, 23.945], [6.799, 6.853, 15.912], [5.992, 2.972, 22.129], [9.754, 1.568, 19.389], [7.743, 7.901, 23.945], [4.241, 7.898, 23.944], [7.74, 4.089, 22.419], [9.695, 8.646, 15.51], [5.449, 7.914, 16.838], [6.008, 0.126, 19.574], [4.638, 1.55, 19.921], [2.492, 2.97, 22.124], [4.239, 2.649, 23.943], [2.544, 6.038, 16.58], [7.737, 0.21, 23.893], [9.48, 0.25, 21.934], [1.516, 9.346, 17.737], [9.593, 10.274, 17.597], [0.744, 2.648, 23.943], [2.487, 0.246, 21.933], [0.013, 4.637, 16.69], [1.369, 5.001, 15.274], [2.08, 1.506, 18.887], [2.31, 5.276, 19.779], [2.977, 0.145, 13.545], [1.543, 8.188, 14.159], [5.306, 9.38, 15.214], [0.742, 9.336, 22.417], [9.49, 8.224, 22.13], [5.987, 0.249, 21.933], [0.738, 0.207, 23.886], [4.241, 4.087, 22.416], [2.488, 5.495, 21.932], [7.718, 6.63, 20.147], [7.662, 3.931, 20.315], [5.992, 6.75, 23.518], [5.986, 5.498, 21.932], [2.218, 8.474, 19.357], [2.966, 6.808, 18.487], [0.826, 9.635, 20.357], [4.242, 0.207, 23.889], [5.914, 9.579, 17.884], [5.992, 8.223, 22.13], [7.062, 1.494, 18.515], [9.479, 5.499, 21.932], [6.251, 5.445, 19.681], [8.449, 2.989, 18.766], [9.491, 2.974, 22.13], [2.492, 1.5, 23.516], [9.464, 10.067, 19.688], [4.241, 5.456, 23.888], [9.577, 8.087, 18.89], [5.5, 6.692, 18.38], [9.831, 2.726, 17.044], [3.583, 7.662, 15.962], [0.644, 4.388, 20.352], [2.657, 1.638, 14.532], [7.636, 9.661, 20.32], [2.316, 10.202, 10.522], [1.646, 1.341, 15.981], [1.944, 4.463, 17.855], [9.393, 4.963, 18.366], [4.244, 2.882, 17.815], [10.392, 8.422, 17.226], [4.263, 2.311, 15.17], [9.944, 6.753, 13.542], [2.197, 5.877, 12.922], [3.016, 0.818, 20.232], [7.107, 5.097, 16.168], [7.438, 0.245, 15.984], [4.372, 4.015, 13.17], [8.935, 4.957, 15.267]]}, "structure_after_r2SCAN": {"cell_angstrom": [10.5, 10.5, 29.0], "elements": "Si O O O O O O Si O Si O O Si O Si Si O O O O O O O Si O Si Si Si O Si O O Si O Si O O O Si Si O O O O O O Si Si O O O O O O Si Si O O O O O Si Si O O O O Si O Si O Si O Hf Hf O Hf Hf Hf O O Hf Hf O O Hf Hf O Hf O O O O O O O Hf O Hf Hf O O O Hf O O O O O O Hf O O Hf O O O Hf O O O Hf O O O Hf O Hf O O O O O O O Hf Hf O Hf Hf O O O O O O Ga O Ba O O O Ba Ga O O Ba Ga Ga Ba O O", "tags": "000101010101000101100110101010011100000101101001111000110010110010111110122221212221221211212122211112212211221111111222222112211121212112212111111111111111111111", "positions_angstrom": [[4.192, 7.309, 6.177], [10.113, 2.678, 6.853], [5.676, 0.878, 5.055], [4.048, 7.838, 12.689], [7.445, 2.252, 6.56], [6.271, 3.766, 14.979], [2.158, 2.069, 6.331], [10.33, 8.154, 14.07], [2.629, 6.923, 5.949], [0.525, 2.776, 12.592], [1.363, 6.406, 8.277], [4.154, 6.155, 9.561], [7.486, 5.762, 8.511], [6.693, 7.176, 8.398], [5.198, 10.013, 5.874], [8.316, 0.328, 9.655], [8.448, 8.192, 6.31], [7.728, 5.382, 10.049], [7.839, 5.094, 12.734], [10.499, 6.681, 5.91], [5.989, 3.708, 5.187], [3.514, 2.957, 10.741], [2.125, 7.663, 10.491], [3.377, 1.341, 7.127], [9.825, 9.278, 12.963], [1.363, 6.176, 6.649], [9.332, 0.199, 12.439], [5.959, 2.256, 5.937], [0.432, 6.608, 16.924], [1.162, 3.162, 7.013], [6.44, 9.789, 6.895], [5.907, 4.106, 11.181], [2.438, 6.417, 9.582], [9.442, 0.133, 10.813], [8.837, 1.728, 7.157], [5.156, 6.067, 5.817], [8.263, 9.516, 8.713], [6.666, 4.734, 7.557], [5.213, 7.354, 9.015], [9.17, 5.208, 13.642], [4.788, 8.552, 5.271], [5.37, 1.682, 12.167], [6.247, 6.796, 11.706], [4.737, 2.256, 7.037], [6.899, 0.56, 10.394], [1.644, 3.34, 8.568], [6.424, 5.077, 5.963], [6.449, 0.5, 11.939], [7.796, 0.614, 12.876], [1.892, 2.857, 13.384], [10.172, 4.121, 12.923], [8.926, 6.031, 7.828], [8.643, 1.626, 8.765], [3.774, 10.405, 6.543], [4.752, 3.155, 11.778], [6.917, 5.336, 11.454], [4.245, 7.67, 7.774], [7.83, 5.786, 5.462], [5.109, 8.5, 10.167], [1.404, 4.589, 6.326], [3.924, 4.819, 15.647], [4.685, 3.713, 14.738], [8.938, 6.659, 6.317], [8.978, 0.225, 6.545], [10.237, 1.414, 12.972], [2.813, 1.052, 8.624], [2.014, 5.038, 10.419], [2.063, 3.437, 10.1], [0.897, 2.711, 10.994], [5.326, 8.122, 11.751], [5.904, 9.53, 12.316], [8.029, 9.513, 7.103], [0.818, 6.839, 20.074], [9.212, 1.386, 23.445], [3.964, 9.219, 22.344], [0.465, 7.78, 23.868], [5.712, 1.384, 23.446], [3.469, 8.904, 14.305], [9.212, 6.635, 23.444], [3.6, 9.395, 20.042], [2.214, 8.102, 22.052], [7.461, 9.222, 22.347], [2.213, 6.632, 23.441], [3.972, 4.446, 20.056], [0.459, 5.339, 23.811], [0.463, 3.968, 22.342], [9.348, 6.142, 19.842], [7.458, 5.342, 23.818], [0.407, 1.035, 17.531], [6.664, 4.178, 17.766], [7.464, 2.534, 23.871], [6.72, 6.775, 15.874], [5.713, 2.854, 22.056], [9.531, 1.448, 19.305], [7.464, 7.783, 23.872], [3.962, 7.78, 23.87], [7.461, 3.972, 22.345], [9.553, 8.554, 15.407], [5.332, 7.813, 16.778], [5.772, 0.042, 19.522], [4.373, 1.436, 19.855], [2.213, 2.852, 22.05], [3.96, 2.531, 23.87], [2.399, 5.971, 16.554], [7.458, 0.092, 23.82], [9.201, 0.132, 21.86], [1.269, 9.283, 17.672], [9.346, 10.181, 17.497], [0.465, 2.53, 23.869], [2.208, 0.128, 21.859], [-0.123, 4.549, 16.662], [1.222, 4.96, 15.232], [1.828, 1.419, 18.838], [2.039, 5.18, 19.734], [2.869, 0.087, 13.51], [1.447, 8.11, 14.114], [5.174, 9.313, 15.175], [0.463, 9.218, 22.343], [9.211, 8.106, 22.056], [5.708, 0.131, 21.86], [0.459, 0.089, 23.813], [3.962, 3.969, 22.343], [2.209, 5.378, 21.858], [7.427, 6.521, 20.035], [7.432, 3.828, 20.239], [5.713, 6.632, 23.444], [5.707, 5.381, 21.858], [1.937, 8.371, 19.29], [2.732, 6.717, 18.479], [0.544, 9.522, 20.287], [3.963, 0.089, 23.815], [5.717, 9.473, 17.852], [5.714, 8.105, 22.056], [6.844, 1.404, 18.482], [9.2, 5.382, 21.859], [5.991, 5.303, 19.593], [8.256, 2.901, 18.696], [9.212, 2.856, 22.056], [2.213, 1.382, 23.443], [9.197, 9.961, 19.606], [3.962, 5.338, 23.814], [9.315, 7.987, 18.797], [5.237, 6.494, 18.227], [9.64, 2.638, 16.985], [3.462, 7.568, 15.913], [0.365, 4.274, 20.263], [2.548, 1.571, 14.513], [7.381, 9.558, 20.255], [2.352, 10.174, 10.556], [1.519, 1.316, 15.961], [1.746, 4.368, 17.792], [9.166, 4.902, 18.265], [3.946, 2.766, 17.77], [10.157, 8.323, 17.144], [4.181, 2.215, 15.131], [9.872, 6.668, 13.466], [2.144, 5.791, 12.945], [2.755, 0.701, 20.173], [6.99, 5.015, 16.127], [7.203, 0.273, 15.959], [4.319, 3.95, 13.135], [8.827, 4.872, 15.21]]}, "run_times": ["melt and quench of 2 cells with the learned potential PET-MAD, 64 runs (162 atoms): 2,363 to 5,085 s each on 4 vCPUs (AMD EPYC, Intel Xeon).", "r²SCAN relaxation, 128 runs (162 atoms): 105 to 721 s each on 16 vCPUs (AMD EPYC, Intel Xeon).", "HSE06 single point, 4 runs (162 atoms): 420 to 1,134 s each on 16 vCPUs (AMD EPYC, Intel Xeon)."]}